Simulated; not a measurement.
{"formula": "C7H7Cl2CuN7", "space_group": "P-1", "property": "electric field gradients and quadrupole couplings", "method": {"name": "r²SCAN+rVV10", "program": "dft", "known_error": "In our tests on 74 crystals, none a known magnet or with a U, 83 quadrupole couplings lay typically 10% from the measured ones, but small ones can be far off, and in four salts with nearly degenerate d orbitals Fe's Mössbauer splittings were mostly 1.6 to 3 times too large."}, "notes": ["The gradients are for atoms at rest. Vzz is the tensor's principal value of largest size. A coupling is the size of eQVzz/h, for the isotope's tabulated quadrupole moment Q (Stone, IAEA, INDC(NDS)-0833, 2021). A site's number counts its element's sites in the structure's order.", "The gradients are those of the magnetic state, whose order, uneven filling of the orbitals or slight distortion can give a site a gradient or an asymmetry that the structure's symmetry forbids. Where it makes a site's atoms differ, the largest is given. An NQR line leaves out the hyperfine field of that order, which would split it.", "Our tests had no ²H, and no ¹⁴N in a molecule. Where water or a CH₃, NH₃ or NH₄ group turns, a measured coupling is an average, and can be far smaller.", "The remaining notes are on the crystal's structure and ground state.", "Without a U, the gap in r²SCAN+rVV10 of a compound with moments on an open d shell can be several times too narrow.", "r²SCAN+rVV10 can choose the wrong magnetic order, or give one to a crystal that really has none."], "caution": "Some of these results are doubtful; see the notes after them.", "values": {"sites": {"Cu": {"Vzz_1e21_V_per_m2": 14.7, "asymmetry": 0.5, "Vzz_axis": "towards a neighbouring N", "isotope": "63Cu", "quadrupole_coupling_size_MHz": 78.2, "highest_NQR_line_MHz": 40.7}, "C1": {"Vzz_1e21_V_per_m2": 4.02, "asymmetry": 0.29}, "C2": {"Vzz_1e21_V_per_m2": -2.57, "asymmetry": 0.99}, "C3": {"Vzz_1e21_V_per_m2": 2.89, "asymmetry": 0.27}, "C4": {"Vzz_1e21_V_per_m2": 2.89, "asymmetry": 0.31}, "C5": {"Vzz_1e21_V_per_m2": 4.11, "asymmetry": 0.39}, "C6": {"Vzz_1e21_V_per_m2": -2.64, "asymmetry": 0.96}, "C7": {"Vzz_1e21_V_per_m2": 4.13, "asymmetry": 0.09}, "N1": {"Vzz_1e21_V_per_m2": 9.94, "asymmetry": 0.68, "isotope": "14N", "quadrupole_coupling_size_MHz": 4.91, "highest_NQR_line_MHz": 4.52}, "N2": {"Vzz_1e21_V_per_m2": 1.15, "asymmetry": 0.81, "isotope": "14N", "quadrupole_coupling_size_MHz": 0.567, "highest_NQR_line_MHz": 0.54}, "N3": {"Vzz_1e21_V_per_m2": -4.75, "asymmetry": 0.21, "isotope": "14N", "quadrupole_coupling_size_MHz": 2.35, "highest_NQR_line_MHz": 1.88}, "N4": {"Vzz_1e21_V_per_m2": 5.67, "asymmetry": 0.25, "isotope": "14N", "quadrupole_coupling_size_MHz": 2.8, "highest_NQR_line_MHz": 2.27}, "N5": {"Vzz_1e21_V_per_m2": 5.48, "asymmetry": 0.22, "isotope": "14N", "quadrupole_coupling_size_MHz": 2.71, "highest_NQR_line_MHz": 2.18}, "N6": {"Vzz_1e21_V_per_m2": -1.19, "asymmetry": 0.94, "isotope": "14N", "quadrupole_coupling_size_MHz": 0.59, "highest_NQR_line_MHz": 0.581}, "N7": {"Vzz_1e21_V_per_m2": 10.0, "asymmetry": 0.63, "isotope": "14N", "quadrupole_coupling_size_MHz": 4.95, "highest_NQR_line_MHz": 4.49}, "H1": {"Vzz_1e21_V_per_m2": 2.62, "asymmetry": 0.08, "isotope": "2H", "quadrupole_coupling_size_MHz": 0.181, "highest_NQR_line_MHz": 0.14}, "H2": {"Vzz_1e21_V_per_m2": 2.53, "asymmetry": 0.07, "isotope": "2H", "quadrupole_coupling_size_MHz": 0.175, "highest_NQR_line_MHz": 0.134}, "H3": {"Vzz_1e21_V_per_m2": 2.67, "asymmetry": 0.06, "isotope": "2H", "quadrupole_coupling_size_MHz": 0.184, "highest_NQR_line_MHz": 0.141}, "H4": {"Vzz_1e21_V_per_m2": 2.57, "asymmetry": 0.09, "isotope": "2H", "quadrupole_coupling_size_MHz": 0.178, "highest_NQR_line_MHz": 0.137}, "H5": {"Vzz_1e21_V_per_m2": 2.7, "asymmetry": 0.08, "isotope": "2H", "quadrupole_coupling_size_MHz": 0.187, "highest_NQR_line_MHz": 0.144}, "H6": {"Vzz_1e21_V_per_m2": 2.66, "asymmetry": 0.08, "isotope": "2H", "quadrupole_coupling_size_MHz": 0.184, "highest_NQR_line_MHz": 0.141}, "H7": {"Vzz_1e21_V_per_m2": 2.7, "asymmetry": 0.04, "isotope": "2H", "quadrupole_coupling_size_MHz": 0.186, "highest_NQR_line_MHz": 0.142}, "Cl1": {"Vzz_1e21_V_per_m2": 13.6, "asymmetry": 0.07, "isotope": "35Cl", "quadrupole_coupling_size_MHz": 26.9, "highest_NQR_line_MHz": 13.5}, "Cl2": {"Vzz_1e21_V_per_m2": 10.9, "asymmetry": 0.17, "isotope": "35Cl", "quadrupole_coupling_size_MHz": 21.5, "highest_NQR_line_MHz": 10.8}}}, "structure": {"cell": {"a": 6.998, "b": 8.844, "c": 10.189, "alpha": 110.16, "beta": 92.14, "gamma": 105.86}, "sites": [["Cu", "2i", 0.1871, 0.1978, 0.2673], ["C", "2i", 0.02, 0.8213, 0.1946], ["C", "2i", 0.2377, 0.8823, 0.2536], ["C", "2i", 0.3365, 0.774, 0.2732], ["C", "2i", 0.3647, 0.9879, 0.6318], ["C", "2i", 0.3803, 0.7007, 0.6208], ["C", "2i", 0.4715, 0.887, 0.6561], ["C", "2i", 0.463, 0.1589, 0.6673], ["N", "2i", 0.0246, 0.0427, 0.8414], ["N", "2i", 0.1881, 0.0768, 0.9112], ["N", "2i", 0.3331, 0.0475, 0.2897], ["N", "2i", 0.332, 0.0897, 0.9743], ["N", "2i", 0.384, 0.526, 0.8674], ["N", "2i", 0.4326, 0.5847, 0.7868], ["N", "2i", 0.491, 0.3547, 0.298], ["H", "2i", 0.014, 0.2942, 0.8994], ["H", "2i", 0.0697, 0.2051, 0.7253], ["H", "2i", 0.2078, 0.9313, 0.5854], ["H", "2i", 0.2257, 0.6697, 0.6417], ["H", "2i", 0.2555, 0.6408, 0.2433], ["H", "2i", 0.3794, 0.6302, 0.5087], ["H", "2i", 0.3816, 0.2382, 0.6461], ["Cl", "2i", 0.0372, 0.3346, 0.1754], ["Cl", "2i", 0.1225, 0.2879, 0.501]], "relaxed_in": "r²SCAN+rVV10", "starting_structure": "a measured one from the Crystallography Open Database"}, "ground_state": {"method": "r²SCAN+rVV10", "program": "dft", "energy_above_hull_meV_per_atom": 389, "magnetic_order": "ferromagnetic", "kind_of_order_is_decided_in_this_method": false}, "notes_on_the_results": {"notes": ["By Löwdin's projections, Cu's d orbitals hold 9.34 electrons, and dxy + dx²−y² − (dxz + dyz)/2 − dz² is +0.54, with z along the axis of Vzz. These counts move charge from anions to cations, so they compare only between sites with like neighbours, and to about 0.03 electron. A positive imbalance makes Vzz more positive, but uneven p orbitals, which aren't counted, often outweigh it.", "Where the asymmetry is near 1, Vzz's sign and axis say little.", "The remaining notes are on the crystal's structure and ground state.", "Its volume ends 5% smaller than in the measured structure from which it began. The calculation leaves out thermal and zero-point expansion.", "The magnetic order is undecided, since the lowest states are too close to rank with confidence."]}, "run_times": {"this_property": ["r²SCAN+rVV10 single point with electric field gradients (48 atoms, 80 k-points, spin-polarised): 65 s on 16 vCPUs (AMD EPYC).", "r²SCAN+rVV10 single point (48 atoms, 80 k-points, spin-polarised): 79 s on 16 vCPUs (AMD EPYC).", "Together these used 38 vCPU-minutes."]}}